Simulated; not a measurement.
{"formula": "Ba(OH)I·4H2O", "space_group": "P-1", "property": "band gap", "method": {"name": "HSE06, without phonons or spin–orbit coupling, but for the values that name the coupling", "program": "dft"}, "notes": ["The change that spin–orbit coupling makes to the gap is from HSE06 made self-consistent with it.", "Coordinates of k are in the reciprocal axes of the conventional cell."], "values": {"band_gap_eV": 4.82, "gap_type": "direct", "valence_top_at": "Γ", "conduction_bottom_at": "Γ", "least_direct_gap_eV": 4.82, "band_gap_with_spin_orbit_eV": 4.64, "least_direct_gap_with_spin_orbit_eV": 4.64}, "structure": {"cell": {"a": 6.23, "b": 8.002, "c": 8.017, "alpha": 90.59, "beta": 107.17, "gamma": 90.56}, "sites": [["Ba", "2i", 0.1742, 0.0402, 0.2804], ["O", "2i", 0.159, 0.8455, 0.571], ["O", "2i", 0.1859, 0.8377, 0.9948], ["O", "2i", 0.2118, 0.1741, 0.8356], ["O", "2i", 0.4423, 0.1636, 0.603], ["O", "2i", 0.4921, 0.1821, 0.1502], ["H", "2i", 0.1297, 0.7301, 0.5309], ["H", "2i", 0.1476, 0.2856, 0.8231], ["H", "2i", 0.1609, 0.7239, 0.0264], ["H", "2i", 0.297, 0.8395, 0.6757], ["H", "2i", 0.3156, 0.8293, 0.9426], ["H", "2i", 0.3226, 0.1723, 0.9574], ["H", "2i", 0.3596, 0.1678, 0.6916], ["H", "2i", 0.4712, 0.2998, 0.1698], ["H", "2i", 0.5035, 0.276, 0.6033], ["I", "2i", 0.1667, 0.4978, 0.2855]], "relaxed_in": "r²SCAN+rVV10", "starting_structure": "a measured one from the Crystallography Open Database"}, "ground_state": {"method": "r²SCAN+rVV10", "program": "dft", "energy_above_hull_meV_per_atom": 0, "band_gap_eV": 4.1, "band_gap_with_spin_orbit_eV": 3.94, "magnetic_order": "none"}, "notes_on_the_results": {"notes": ["The valence bands are as high at a point near k = (−0.24, 0.07, 0.16), to within 0.01 eV."], "on_the_method": {"known_error": "In our tests on crystals other than halides to which it gave 4 to 6 eV, HSE06 missed 14 measured band gaps by 0.4 eV on average, nearly always too narrow, and 28 edges of absorption by as much, either way."}}, "run_times": {"this_property": ["HSE06 single point with band energies, 2 runs (32 atoms): 18 s (12 k-points, bands at 1 k-point) and 38 s (3×3×3 k-mesh, bands at 9 k-points) on 16 vCPUs (AMD EPYC).", "HSE06+SOC single point with band energies (32 atoms, 12 k-points, bands at 1 k-point): 2.0 min on 16 vCPUs (AMD EPYC).", "Together these used 48 vCPU-minutes."]}}